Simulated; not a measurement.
{"formula": "C7H8ClN3O4", "space_group": "Cc", "property": "electric field gradients and quadrupole couplings", "method": {"name": "r²SCAN+rVV10", "program": "dft", "known_error": "In our tests on 74 crystals, 83 quadrupole couplings of various elements lay typically 10% from the measured ones, and within 25% four times in five, though small ones can be far off."}, "notes": ["The gradients are for atoms at rest. Vzz is the tensor's principal value of largest size. A coupling is the size of eQVzz/h, for the isotope's tabulated quadrupole moment Q (Stone, IAEA, INDC(NDS)-0833, 2021). A site's number counts its element's sites in the structure's order.", "Our tests had no ²H, and no ¹⁴N in a molecule. Where water or a CH₃, NH₃ or NH₄ group turns, a measured coupling is an average, and can be far smaller.", "The remaining notes are on the crystal's structure and ground state.", "In a crystal of molecules, the gap in r²SCAN+rVV10 was typically 35 to 45% narrower than by G₀W₀ in our tests."], "caution": "Some of these results are doubtful; see the notes after them.", "values": {"sites": {"C1": {"Vzz_1e21_V_per_m2": 2.66, "asymmetry": 0.64}, "C2": {"Vzz_1e21_V_per_m2": 4.11, "asymmetry": 0.25}, "C3": {"Vzz_1e21_V_per_m2": 2.97, "asymmetry": 0.66}, "C4": {"Vzz_1e21_V_per_m2": 4.52, "asymmetry": 0.27}, "C5": {"Vzz_1e21_V_per_m2": 3.86, "asymmetry": 0.64}, "C6": {"Vzz_1e21_V_per_m2": 1.73, "asymmetry": 0.61}, "C7": {"Vzz_1e21_V_per_m2": 3.87, "asymmetry": 0.6}, "H1": {"Vzz_1e21_V_per_m2": 2.6, "asymmetry": 0.06, "isotope": "2H", "quadrupole_coupling_size_MHz": 0.179, "highest_NQR_line_MHz": 0.137}, "H2": {"Vzz_1e21_V_per_m2": 2.85, "asymmetry": 0.02, "isotope": "2H", "quadrupole_coupling_size_MHz": 0.197, "highest_NQR_line_MHz": 0.149}, "H3": {"Vzz_1e21_V_per_m2": 2.72, "asymmetry": 0.05, "isotope": "2H", "quadrupole_coupling_size_MHz": 0.188, "highest_NQR_line_MHz": 0.143}, "H4": {"Vzz_1e21_V_per_m2": 3.14, "asymmetry": 0.18, "isotope": "2H", "quadrupole_coupling_size_MHz": 0.217, "highest_NQR_line_MHz": 0.172}, "H5": {"Vzz_1e21_V_per_m2": 1.18, "asymmetry": 0.26, "isotope": "2H", "quadrupole_coupling_size_MHz": 0.081, "highest_NQR_line_MHz": 0.066}, "H6": {"Vzz_1e21_V_per_m2": 2.69, "asymmetry": 0.06, "isotope": "2H", "quadrupole_coupling_size_MHz": 0.186, "highest_NQR_line_MHz": 0.142}, "H7": {"Vzz_1e21_V_per_m2": 2.86, "asymmetry": 0.08, "isotope": "2H", "quadrupole_coupling_size_MHz": 0.197, "highest_NQR_line_MHz": 0.152}, "H8": {"Vzz_1e21_V_per_m2": 3.2, "asymmetry": 0.18, "isotope": "2H", "quadrupole_coupling_size_MHz": 0.221, "highest_NQR_line_MHz": 0.175}, "O1": {"Vzz_1e21_V_per_m2": 12.0, "asymmetry": 0.1, "isotope": "17O", "quadrupole_coupling_size_MHz": 7.42, "highest_NQR_line_MHz": 2.22}, "O2": {"Vzz_1e21_V_per_m2": -21.5, "asymmetry": 0.79, "isotope": "17O", "quadrupole_coupling_size_MHz": 13.3, "highest_NQR_line_MHz": 3.64}, "O3": {"Vzz_1e21_V_per_m2": -21.2, "asymmetry": 0.8, "isotope": "17O", "quadrupole_coupling_size_MHz": 13.2, "highest_NQR_line_MHz": 3.59}, "O4": {"Vzz_1e21_V_per_m2": -13.7, "asymmetry": 0.23, "isotope": "17O", "quadrupole_coupling_size_MHz": 8.51, "highest_NQR_line_MHz": 2.53}, "N1": {"Vzz_1e21_V_per_m2": -6.11, "asymmetry": 0.45, "isotope": "14N", "quadrupole_coupling_size_MHz": 3.02, "highest_NQR_line_MHz": 2.61}, "N2": {"Vzz_1e21_V_per_m2": -2.09, "asymmetry": 0.46, "isotope": "14N", "quadrupole_coupling_size_MHz": 1.03, "highest_NQR_line_MHz": 0.893}, "N3": {"Vzz_1e21_V_per_m2": -6.24, "asymmetry": 0.4, "isotope": "14N", "quadrupole_coupling_size_MHz": 3.08, "highest_NQR_line_MHz": 2.62}, "Cl": {"Vzz_1e21_V_per_m2": 36.1, "asymmetry": 0.02, "Vzz_axis": "towards a neighbouring C", "isotope": "35Cl", "quadrupole_coupling_size_MHz": 71.3, "highest_NQR_line_MHz": 35.7}}}, "structure": {"cell": {"a": 4.767, "b": 21.491, "c": 9.138, "beta": 102.88}, "sites": [["C", "4a", 0, 0.0632, 0], ["C", "4a", 0.0443, 0.1087, 0.1125], ["C", "4a", 0.1152, 0.3414, 0.4755], ["C", "4a", 0.2043, 0.376, 0.9916], ["C", "4a", 0.2582, 0.4341, 0.3834], ["C", "4a", 0.351, 0.3436, 0.6012], ["C", "4a", 0.4475, 0.3573, 0.1205], ["H", "4a", 0.0891, 0.4158, 0.0237], ["H", "4a", 0.2298, 0.1058, 0.205], ["H", "4a", 0.2146, 0.4698, 0.2979], ["H", "4a", 0.2604, 0.205, 0.8627], ["H", "4a", 0.2989, 0.1066, 0.7494], ["H", "4a", 0.2935, 0.3899, 0.8964], ["H", "4a", 0.3791, 0.3064, 0.6834], ["H", "4a", 0.4353, 0.2386, 0.0339], ["O", "4a", 0.1155, 0.0953, 0.6637], ["O", "4a", 0.1628, 0.0232, 0.3977], ["O", "4a", 0.4265, 0.0153, 0.1023], ["O", "4a", 0.4799, 0.3052, 0.1763], ["N", "4a", 0.0712, 0.3876, 0.3711], ["N", "4a", 0.207, 0.0152, 0.0006], ["N", "4a", 0.4283, 0.2054, 0.9538], ["Cl", "4a", 0.4512, 0.185, 0.433]], "relaxed_in": "r²SCAN+rVV10", "starting_structure": "a measured one from the Crystallography Open Database"}, "ground_state": {"method": "r²SCAN+rVV10", "program": "dft", "energy_above_hull_meV_per_atom": 340, "magnetic_order": "none"}, "notes_on_the_results": {"notes": ["Among the atoms of Cl, Vzz lies along 2 different directions.", "By Löwdin's projections, Cl's p orbital along the axis of Vzz holds 1.28 electrons, and the two across it 1.96 each on average. These counts move charge from anions to cations, so they compare only between sites with like neighbours, and to about 0.03 electron. In our tests such counts followed large changes of a gradient, but not always those of about 10%.", "Where the asymmetry is near 1, Vzz's sign and axis say little."]}, "run_times": {"this_property": ["r²SCAN+rVV10 single point with electric field gradients (46 atoms, 108 k-points): 26 s on 16 vCPUs (AMD EPYC).", "r²SCAN+rVV10 single point (46 atoms, 108 k-points): 61 s on 16 vCPUs (AMD EPYC).", "Together these used 23 vCPU-minutes."]}}